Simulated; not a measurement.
{"material": "amorphous SiO₂/largely crystalline HfO₂ with an oxide layer of 50% La and 50% Th", "family": "dipole layers between amorphous silica and largely crystalline hafnia", "design": {"dopant": "Th", "codopant": "La", "share": 50}, "added_cations_1e14_per_cm2": {"La": 3.63, "Th": 3.63}, "method": "Learned potentials made this structure. NEP89 quenched the two films, and PET-MAD relaxed them, and then, with every mass set to 25 u, melted the middle of the stack at 5000 K, held it at 3200 K for 4.5 ps, cooled it to 1400 K in 9 ps and then to 100 K, and relaxed it. r²SCAN at 500 eV (PAW, Γ point, dipole correction) then relaxed it for up to 12 steps, towards 0.12 eV/Å. Atoms tagged 0 stayed where the potentials put them, and those tagged 2 moved as one body. The undoped stacks' and crystalline oxides' values were calculated beforehand in the DFT code, with the same PAW files. A threshold shift is the vacuum step of a blank, which is the same stack with a layer of HfO₂, less this stack's.", "check_against_measurements": "This method missed its check: for six elements, differences between mean shifts were 0.32 V off, where 0.25 was allowed and predicting no change gives 0.44. That supports a large change's direction, and not its size. The other quantities are unchecked. No measured shift was compared for Th.", "limits": "There is no silicon channel, gate metal or fixed charge, and the layer was put at the interface by hand. The potentials have no explicit long-range electrostatics. PET-MAD's energies favour large dipoles more than r²SCAN's do, so it probably exaggerates differences between layers. The slab's free faces can set its gap. The melt's height is fixed by an assumed volume for each oxide, which the added thickness mostly repeats.", "note": "This is one small glass. Its step scatters from glass to glass by 0.6 to 1.2 V, depending on the layer, so only the mean of many is a prediction. A state's shares are as the DFT code divides it among the atoms, and another division would give other shares.", "zero_of_the_shifts": "The blank only adds HfO₂ to HfO₂, which should shift nothing, yet its vacuum step lies 0.26 ± 0.05 V from that of the stack with no layer, for an unknown cause. So the zero of these shifts is unsure by about that much, and those from the blank were mostly more negative than the measured ones.", "threshold_shift_of_all_cells_V": {"mean": -0.472, "standard_error": 0.069, "cells": 128, "mean_from_the_stack_with_no_layer": -0.207}, "r2SCAN": {"vacuum_step_hafnia_less_silica_eV": -1.434, "slab_gap_eV": 3.862, "highest_filled_state_shares": {"O": 0.95, "Si": 0.01, "Hf": 0.02, "La": 0.01, "Th": 0.02}, "lowest_empty_state_shares": {"O": 0.4, "Si": 0.0, "Hf": 0.6, "La": 0.0, "Th": 0.0}, "threshold_shift_V": -0.462, "largest_force_left_eV_per_angstrom": 0.192, "dopants": {"La": {"effective_coordination_number": 5.25, "oxygen_bond_angstrom": 2.425, "share_of_its_oxygens_on_Si": 0.53, "share_of_its_oxygens_on_Hf": 0.63}, "Th": {"effective_coordination_number": 5.71, "oxygen_bond_angstrom": 2.333, "share_of_its_oxygens_on_Si": 0.54, "share_of_its_oxygens_on_Hf": 0.62}}, "Si_O_Si_bridges": 38, "oxygens_on_one_Si": 20, "O_O_bonds": 0}, "structure_from_the_learned_potentials": {"cell_angstrom": [10.5, 10.5, 30.0], "elements": "O O O O Si Si O Si Si Si Si O O Si O O O O Si O O O Si O O O Si Si O Si Si Si Si O O O O Si O O O Si O Si O O O O Si O O O O O O Si Si O Si O O O O O Si O O O O Si O O Hf O O O O O O O O O O O O O O Hf O Hf O Hf O O Hf O O O O O Hf Hf O Hf O O O O O Hf O Hf Hf Hf O Hf O Hf O Hf O O O O O O Hf Hf Hf O Hf O O O Hf Hf Hf O O O O Hf Hf O O O O La O O O Th O O O O La O O Th La O Th Th O La", "tags": "1110011010111111010010010010010001010111011110111000001101001110101001011121111211222112221122121211212122222221122212121212111222121121211211121111111111111111111111", "positions_angstrom": [[4.477, 1.374, 12.771], [3.042, 6.76, 13.379], [9.198, 7.151, 13.96], [1.158, 9.436, 7.463], [10.282, 9.322, 8.269], [7.311, 4.282, 11.633], [5.737, 8.392, 16.138], [3.871, 9.848, 6.777], [0.972, 4.724, 16.017], [7.702, 5.45, 6.729], [3.732, 0.229, 9.653], [4.242, 6.652, 11.058], [1.596, 3.076, 10.632], [8.864, 6.046, 15.096], [3.518, 4.407, 12.388], [10.488, 9.232, 17.427], [6.388, 6.367, 6.53], [1.475, 8.344, 11.517], [8.786, 3.986, 9.122], [4.925, 8.612, 6.607], [10.19, 4.659, 9.654], [4.45, 1.598, 9.099], [5.206, 7.167, 7.29], [0.89, 0.121, 12.488], [5.641, 7.363, 8.855], [8.546, 9.056, 5.689], [3.316, 6.115, 14.865], [4.771, 2.083, 7.585], [7.656, 3.997, 5.994], [1.282, 4.524, 10.09], [1.164, 9.407, 5.851], [3.706, 4.853, 8.185], [9.131, 0.048, 6.092], [4.913, 4.88, 9.292], [3.899, 6.18, 7.25], [7.802, 3.497, 10.292], [9.299, 10.493, 7.722], [9.277, 2.815, 13.238], [10.273, 0.481, 14.883], [5.088, 9.602, 13.478], [9.624, 7.906, 7.809], [1.196, 9.837, 11.054], [3.92, 10.339, 16.711], [8.235, 0.018, 12.472], [4.636, 10.015, 10.778], [0.422, 7.996, 5.443], [2.303, 0.393, 10.436], [6.774, 5.792, 11.025], [5.46, 6.21, 10.066], [3.931, 3.467, 7.354], [6.352, 2.299, 7.453], [4.395, 0.877, 6.542], [0.125, 0.099, 5.386], [2.744, 9.601, 5.592], [7.577, 2.489, 20.902], [1.066, 10.386, 14.152], [9.46, 7.758, 6.173], [1.594, 5.69, 11.262], [7.792, 2.586, 6.8], [8.871, 6.288, 5.953], [6.248, 3.632, 12.597], [8.983, 1.465, 12.347], [6.794, 0.301, 11.779], [8.246, 1.367, 5.81], [5.257, 0.078, 12.164], [8.867, 2.793, 8.011], [1.456, 8.978, 14.807], [2.251, 5.004, 8.884], [7.91, 5.144, 8.334], [3.122, 5.913, 11.997], [3.472, 9.816, 8.365], [0.073, 9.595, 9.84], [0.161, 2.55, 18.223], [4.678, 0.009, 19.284], [1.417, 9.524, 24.612], [10.024, 4.944, 15.294], [1.112, 7.543, 19.045], [4.84, 5.593, 15.02], [3.847, 4.854, 18.044], [6.659, 6.026, 24.614], [6.076, 8.32, 18.801], [8.756, 4.242, 12.483], [1.731, 7.774, 22.795], [9.474, 9.529, 24.562], [9.471, 6.033, 24.569], [7.934, 9.64, 16.934], [10.202, 5.89, 20.626], [5.512, 0.776, 24.183], [4.262, 4.283, 22.602], [8.104, 6.029, 23.092], [0.023, 9.959, 20.325], [4.658, 8.767, 20.262], [4.261, 0.776, 22.597], [6.987, 4.278, 22.799], [6.173, 0.997, 20.617], [6.986, 0.777, 22.798], [2.34, 5.798, 20.941], [4.217, 6.036, 24.56], [7.146, 5.512, 19.251], [6.291, 0.938, 15.845], [5.515, 4.278, 24.186], [1.566, 0.83, 20.509], [6.985, 7.778, 22.801], [2.425, 5.914, 18.934], [1.734, 0.776, 22.794], [9.514, 0.777, 22.608], [9.473, 2.527, 24.563], [6.66, 9.528, 24.614], [1.732, 4.28, 22.789], [2.849, 9.525, 23.078], [4.218, 9.528, 24.552], [8.474, 0.688, 15.681], [5.958, 9.876, 17.56], [0.269, 0.776, 24.189], [9.513, 4.28, 22.609], [5.511, 7.777, 24.187], [0.027, 2.293, 20.314], [0.27, 4.276, 24.19], [1.763, 1.164, 18.559], [0.267, 7.774, 24.193], [2.677, 9.518, 20.951], [1.416, 6.022, 24.613], [6.166, 9.559, 21.263], [1.416, 2.529, 24.606], [9.358, 1.231, 17.522], [2.461, 2.566, 21.055], [7.158, 3.577, 19.079], [2.852, 6.027, 23.081], [8.102, 9.528, 23.091], [4.219, 2.528, 24.551], [0.768, 4.128, 20.942], [6.66, 2.527, 24.61], [8.375, 2.56, 14.612], [9.026, 8.108, 19.706], [8.104, 2.527, 23.089], [9.089, 9.908, 18.648], [2.851, 2.529, 23.076], [7.886, 10.102, 14.028], [9.119, 3.878, 18.466], [9.514, 7.774, 22.608], [7.28, 0.394, 19.066], [0.336, 7.977, 20.773], [4.402, 0.592, 14.927], [4.261, 7.776, 22.599], [0.357, 3.003, 13.402], [2.198, 4.922, 14.976], [1.104, 3.221, 16.581], [3.76, 2.578, 17.876], [3.134, 7.139, 16.094], [7.41, 5.495, 14.652], [4.183, 2.522, 15.393], [9.324, 6.215, 18.476], [0.982, 5.848, 17.21], [2.384, 0.834, 14.405], [8.875, 9.169, 11.869], [8.464, 6.77, 16.505], [10.041, 7.248, 11.848], [6.373, 3.769, 17.182], [3.709, 7.487, 18.883], [2.375, 2.556, 12.67], [5.538, 6.382, 17.492], [5.397, 2.562, 19.486], [6.151, 3.601, 14.888], [2.017, 8.841, 16.992], [1.395, 4.098, 19.075], [6.695, 7.98, 14.253]]}, "structure_after_r2SCAN": {"cell_angstrom": [10.5, 10.5, 30.0], "elements": "O O O O Si Si O Si Si Si Si O O Si O O O O Si O O O Si O O O Si Si O Si Si Si Si O O O O Si O O O Si O Si O O O O Si O O O O O O Si Si O Si O O O O O Si O O O O Si O O Hf O O O O O O O O O O O O O O Hf O Hf O Hf O O Hf O O O O O Hf Hf O Hf O O O O O Hf O Hf Hf Hf O Hf O Hf O Hf O O O O O O Hf Hf Hf O Hf O O O Hf Hf Hf O O O O Hf Hf O O O O La O O O Th O O O O La O O Th La O Th Th O La", "tags": "1110011010111111010010010010010001010111011110111000001101001110101001011121111211222112221122121211212122222221122212121212111222121121211211121111111111111111111111", "positions_angstrom": [[4.208, 1.54, 12.684], [2.973, 7.113, 13.246], [8.953, 7.384, 13.881], [1.158, 9.436, 7.463], [10.282, 9.322, 8.269], [7.236, 4.372, 11.582], [5.49, 8.745, 16.104], [3.871, 9.848, 6.777], [0.79, 5.228, 15.961], [7.702, 5.45, 6.729], [3.628, 0.286, 9.622], [4.178, 6.791, 10.957], [1.609, 3.238, 10.831], [8.61, 6.295, 15.013], [3.49, 4.714, 12.488], [10.195, 9.779, 17.387], [6.388, 6.367, 6.53], [1.461, 8.556, 11.542], [8.786, 3.986, 9.122], [4.925, 8.612, 6.607], [10.197, 4.641, 9.629], [4.45, 1.598, 9.099], [5.206, 7.167, 7.29], [0.694, 0.342, 12.364], [5.641, 7.363, 8.855], [8.546, 9.056, 5.689], [3.155, 6.497, 14.736], [4.771, 2.083, 7.585], [7.656, 3.997, 5.994], [1.274, 4.606, 10.12], [1.164, 9.407, 5.851], [3.706, 4.853, 8.185], [9.131, 0.048, 6.092], [4.889, 4.888, 9.312], [3.899, 6.18, 7.25], [7.773, 3.543, 10.285], [9.299, 10.493, 7.722], [9.099, 3.028, 13.259], [9.998, 0.733, 14.746], [4.899, 9.822, 13.464], [9.624, 7.906, 7.809], [1.118, 10.009, 11.001], [3.612, 10.626, 16.646], [8.004, 0.254, 12.429], [4.426, 10.065, 10.816], [0.422, 7.996, 5.443], [2.142, 0.512, 10.235], [6.714, 5.869, 10.997], [5.412, 6.247, 10.048], [3.931, 3.467, 7.354], [6.352, 2.299, 7.453], [4.395, 0.877, 6.542], [0.125, 0.099, 5.386], [2.744, 9.601, 5.592], [7.09, 3.015, 20.839], [0.76, 10.563, 14.012], [9.46, 7.758, 6.173], [1.542, 5.874, 11.2], [7.792, 2.586, 6.8], [8.871, 6.288, 5.953], [6.155, 3.705, 12.52], [8.776, 1.692, 12.358], [6.569, 0.553, 11.724], [8.246, 1.367, 5.81], [5.044, 0.265, 12.126], [8.867, 2.793, 8.011], [0.971, 9.093, 14.625], [2.251, 5.004, 8.884], [7.91, 5.144, 8.334], [3.046, 6.153, 11.936], [3.472, 9.816, 8.365], [-0.023, 9.578, 9.847], [-0.268, 3.077, 18.126], [4.273, 0.497, 19.173], [0.846, 10.057, 24.56], [9.803, 5.251, 15.303], [0.559, 7.916, 19.024], [4.644, 5.913, 14.989], [3.312, 5.222, 18.091], [6.088, 6.558, 24.563], [5.566, 8.735, 18.782], [8.642, 4.434, 12.464], [1.16, 8.306, 22.744], [8.903, 10.062, 24.511], [8.9, 6.566, 24.518], [7.602, 10.021, 16.92], [9.52, 6.426, 20.693], [4.941, 1.309, 24.132], [3.69, 4.816, 22.55], [7.532, 6.562, 23.041], [-0.454, 10.456, 20.302], [4.153, 9.3, 20.18], [3.69, 1.309, 22.545], [6.416, 4.811, 22.747], [5.745, 1.48, 20.511], [6.415, 1.31, 22.747], [1.761, 6.3, 20.937], [3.646, 6.569, 24.508], [6.712, 5.95, 19.107], [5.971, 1.287, 15.752], [4.944, 4.81, 24.135], [1.072, 1.353, 20.443], [6.414, 8.311, 22.75], [1.965, 6.371, 18.958], [1.163, 1.309, 22.743], [8.942, 1.31, 22.557], [8.902, 3.06, 24.512], [6.089, 10.061, 24.563], [1.161, 4.813, 22.738], [2.278, 10.058, 23.027], [3.647, 10.061, 24.5], [8.222, 0.97, 15.59], [5.612, 10.252, 17.506], [-0.302, 1.308, 24.138], [8.942, 4.813, 22.558], [4.94, 8.31, 24.136], [-0.512, 2.808, 20.179], [-0.302, 4.809, 24.139], [1.363, 1.772, 18.541], [-0.304, 8.307, 24.142], [2.215, 10.1, 20.891], [0.844, 6.555, 24.561], [5.657, 10.066, 21.207], [0.845, 3.062, 24.554], [9.041, 1.69, 17.385], [1.825, 3.16, 21.004], [6.667, 4.017, 18.96], [2.281, 6.56, 23.03], [7.53, 10.06, 23.039], [3.648, 3.061, 24.499], [0.11, 4.641, 20.939], [6.089, 3.06, 24.559], [8.133, 2.831, 14.604], [8.556, 8.576, 19.531], [7.532, 3.06, 23.038], [8.747, 10.405, 18.578], [2.28, 3.062, 23.025], [7.607, 10.348, 13.982], [8.548, 4.266, 18.202], [8.943, 8.307, 22.557], [6.902, 0.869, 18.999], [-0.258, 8.426, 20.712], [4.163, 0.769, 14.843], [3.69, 8.309, 22.547], [0.16, 3.213, 13.524], [1.973, 5.346, 14.852], [0.981, 3.791, 16.677], [3.423, 2.935, 17.663], [2.999, 7.566, 15.921], [7.214, 5.664, 14.53], [3.809, 2.782, 15.09], [8.933, 6.582, 18.4], [0.792, 6.507, 16.983], [2.118, 0.901, 14.394], [8.674, 9.422, 11.842], [8.134, 7.082, 16.37], [9.967, 7.554, 11.853], [5.796, 4.108, 17.101], [3.169, 7.972, 18.798], [2.263, 2.919, 12.961], [5.04, 6.778, 17.447], [4.911, 3.015, 19.431], [5.872, 3.863, 14.774], [1.614, 9.082, 16.817], [0.427, 4.949, 19.008], [6.487, 8.195, 14.26]]}, "run_times": ["melt and quench of 2 cells with the learned potential PET-MAD, 64 runs (166 atoms): 2,621 to 6,286 s each on 4 vCPUs (AMD EPYC, Intel Xeon).", "r²SCAN relaxation, 128 runs (166 atoms): 142 to 2,035 s each on 16 vCPUs (AMD EPYC, Intel Xeon).", "HSE06 single point, 4 runs (166 atoms): 445 to 639 s each on 16 vCPUs (AMD EPYC)."]}